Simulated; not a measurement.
{"formula": "LaPtH5", "space_group": "C2/c", "property": "optical response and colour of a metal", "method": {"name": "r²SCAN", "program": "dft", "known_error": "In our tests on 21 metals, its reflectance near 633 nm missed the measured one by 4 percentage points in the median, but by 19 to 28 in copper, TiN and AuAl₂, and in an earlier test by 38 in VN."}, "notes": ["The spectrum is that of independent particles, without local fields or spin–orbit coupling. The free electrons' damping isn't calculated, but taken as 0.1 eV. The transitions between bands are smeared by 0.1 eV, and their lifetimes, which would smooth peaks and dips, are left out.", "A reflectance is a flat surface's at normal incidence, and the colour is that of its mirror reflection in daylight. They and ε are means over polarisations. The film is free-standing and has that mean ε, and the sunlight is AM1.5G. The sphere is far smaller than the wavelength, and a value for a range is a mean over photon energy. The dip is the lowest clear local minimum from 390 to 750 nm, and its place is only rough.", "r²SCAN misplaces the f levels of La, so the transitions from or to them are unreliable.", "The lowest plasmon is taken as the first energy at which ε₁ rises through zero with an ε₂ under 2, or under 5 if that zero is sharp. The strongest peak of energy loss can lie far higher. Over 8 eV ε₁ often grazes zero, so the plasmon can be many eV wide, and another zero could have counted. Its energy hasn't been tested against measurement."], "values": {"unscreened_plasma_energy_of_free_electrons_eV": 1.59, "least_unscreened_plasma_energy_over_polarisations_eV": 1.17, "polarisation_of_plasmon_and_onset": "in the direction in which the crystal conducts best", "lowest_plasmon_eV": 9.51, "interband_onset_eV": null, "reflectance_percent": {"450 nm": 22, "550 nm": 26, "633 nm": 27, "650 nm": 27}, "permittivity_at_633_nm": {"ε1": 5.8, "ε2": 4.7}, "dip_in_reflectance": {"wavelength_nm": 410, "reflectance_percent": 20}, "interband_ε2": {"0.5 eV": 8.5, "0.75 eV": 6.1, "1 eV": 4.9, "1.25 eV": 5.0, "1.5 eV": 4.8, "2 eV": 4.7, "3 eV": 2.6, "5 eV": 6.5}, "colour_CIELAB": {"L*": 58, "a*": -1, "b*": 5, "C*": 6}, "sunlight_absorbed_by_an_opaque_piece_percent": 72, "daylight_through_a_10_nm_film_percent": 61, "width_of_hyperbolic_range_eV": 0.0, "absorption_of_a_small_sphere_in_water_um2_per_um3": {"400 to 700 nm": 13, "700 to 1350 nm": 5.4}, "mean_interband_ε2_from_800_to_2500_nm": 5.6}, "structure": {"cell": {"a": 8.203, "b": 4.73, "c": 8.193, "beta": 111.32}, "sites": [["La", "4c", 0.25, 0.25, 0], ["Pt", "4e", 0, 0.2513, 0.25], ["H", "4e", 0, 0.6258, 0.25], ["H", "8f", 0.0477, 0.2306, 0.4624], ["H", "8f", 0.2121, 0.2284, 0.2974]], "relaxed_in": "r²SCAN", "starting_structure": "a guess, made by putting other elements into another crystal's structure, and relaxing or resizing it with learned potentials"}, "ground_state": {"method": "r²SCAN", "program": "dft", "energy_above_hull_meV_per_atom": 0, "magnetic_order": "none"}, "notes_on_the_results": {"notes": ["The free electrons' plasma energy is 1.59 eV (2.1 along b, 1.4 at 52° from a and 1.2 at 30° from c). The plasmon is given for light polarised in the direction in which the crystal conducts best. That polarisation's ε₁ first rises through zero at 0.89 eV, but with an ε₂ of 14 that is too damped to count as a plasmon. The lowest zero that is sharp, or has little loss, is the plasmon at 9.51 eV.", "Up to 8 eV, the mean ε₂ of the transitions between bands has local peaks of 6.6 at 4.9 eV and 6.7 at 6.4 eV. For light polarised in the direction in which the crystal conducts best, the ε₂ of the transitions between bands is already over 1 at 0.3 eV, the lowest energy that is looked at, so no onset is given. A clear window, in which it stays under 1 just above the plasmon, is looked for only where the plasmon lies under 5 eV.", "At 633 nm, depending on the polarisation, the reflectance runs from 23 to 32%, a contrast of 9 points.", "Between 0.5 and 5 eV, a small sphere of it in water absorbs with its most prominent peak at 2.68 eV, where its cross-section for each volume is 16 μm² per μm³ and ε is 0.89 + 5.0i for the polarisation that absorbs most. By 5 eV that cross-section has risen further, to 32. The sphere's plasmon needs ε₁ near −3.5 and a small ε₂.", "From 0.39 eV to 0.88 eV, ε₁ is negative for one polarisation and positive for another. But to count as hyperbolic it has to be larger in size than ε₂ in both, and no such range is 0.05 eV wide. Within that stretch it comes nearest at 0.41 eV, where ε is −1.3 + 3.3i at 50° from a and 1.1 + 2.2i at 29° from c."]}, "run_times": {"this_property": ["r²SCAN single point with independent-particle optics (14 atoms, 405 k-points, 119 bands, k·p interpolation between the k-points): 38 s on 16 vCPUs (Intel Xeon)."]}}